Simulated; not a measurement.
{"material": "amorphous Al₂O₃", "defect": "Si in place of Al", "method": "These results are calculated by density functional theory, in the hybrid HSE06 unless a key names another functional. The film is modelled by 6 periodic cells, with no surface, which were chosen from 8 for a low energy and a wide gap. First the learned potential PET-MAD-S 1.6 quenched them from the melt at about 60 K/ps, with springs to keep hot anions from pairing. r²SCAN then aged each by keeping whichever of over 100 local disturbances lowered it, and r²SCAN+rVV10 relaxed it to zero stress. Plain r²SCAN then relaxed its atoms once more. Each site is a random Al atom of a cell. The film only relaxes about the defect, and isn't melted or annealed with it, so an impurity that was there during growth may be bonded otherwise. Our plane-wave PAW DFT code relaxed each charge at fixed volume and spin, first in r²SCAN (500 eV) from distorted starts and from the neighbouring charges' structures, and then in HSE06 (450 eV) from the best of those, at the k-point (¼, ¼, ¼), with Γ too for the band edges. Spin–orbit coupling and zero-point motion are left out. Charged cells have Kumagai and Oba's correction, and vertical levels that of Gake et al., both in our own code, with the film's dielectric constants from perturbation theory in r²SCAN, at Γ in one to three of its cells.", "known_error": "In our tests, mostly on vacancies, H and main-group guests in oxides and nitrides, a site's thermodynamic level in HSE06 moved by 0.05 eV in VASP at the same structures (root mean square), by 0.2 in a cell four times as large, and by 0.2 with 60% more starts, which moved a mean of six sites by 0.1. Most hardly moved, and a few by 1 eV or more. Those starts moved HSE06's vertical levels by 0.4 eV, and formation energies in both HSE06 and r²SCAN by 0.2, apart from two sites in Si₃N₄. Where we compared them, HSE06's gaps of such cells lay from about 1.5 eV under measured ones (SiO₂ and AlN) to about 1 over (Nb₂O₅), so whether a level near an edge is in a real film's gap isn't settled.", "check_against_measurements": "In HSE06, eleven vertical levels in amorphous oxides were 0.9 eV from measured absorption, photoemission and detrapping energies (root mean square), which misses our bar of 0.6, though an absorption also has the attraction that these leave out. The error in a change was 1.2 eV, against 2.1 for predicting none. HSE06's thermodynamic levels in two silicate glasses failed against redox potentials in melts: under 80% of pairs were in order, and changes were worse than predicting none. A melt compensates each charge and these cells don't, and the errors follow the defect's charge, by about 1 eV for each unit.", "definitions": "A level is the Fermi level at which two relaxed charges are equal in energy, whatever barrier lies between them. A vertical level keeps the atoms of its first charge, and has no attraction between electron and hole. Each method's edges are its own highest filled and lowest empty levels of the same cell with nothing added. They can be tail states, and they and the film's own traps can lie on the miscoordinated atoms that a fast quench leaves. U is the level at which a charge gains an electron less that at which it loses one. It is given only at sites where every carrier is on or beside the defect, and the spin on the Si changes in both steps with no bond between anions made or broken, so its mean needn't be the difference of the mean levels. A carrier counts as spread if under about half of it lies in a sphere of 15 atoms' volume. So small a cell can't hold a shallow, hydrogen-like state. A state with no unpaired electron is spin-restricted. Each method has its own state of each charge, which is the lowest that it found, except that one with a spread carrier has to be 0.7 eV lower to count, and one with a carrier trapped elsewhere 0.5 eV. Charges that weren't tried can be lower, as the film itself can trap further carriers. A bond is any contact within 0.45 Å of the covalent radii's sum that no third atom bridges at over 80°. Formation energies have the Fermi level at the method's own valence edge, and exchange atoms with Si and fcc Al. They leave out what the glass itself gained, where undoing the defect shows a gain. If the Si held all the change, its formal valence would be the charge plus 3. An atom's spin or share is that in its Voronoi cell.", "charges_tried": ["+1", "0", "−1"], "site": "4 of 6", "place_angstrom": [0.58, 5.84, 0.12], "bonds_of_the_Al_that_was_there_in_r2scan": "O at 1.76, O at 1.78, O at 1.80, O at 1.91, O at 2.10 Å", "the_host_cells_atoms_by_number_of_bonds_in_r2scan": {"Al": {"4": 21, "5": 19, "6": 4}, "O": {"2": 3, "3": 55, "4": 8}}, "structure_before_relaxing_made_from_the_r2scan_host": {"lattice_angstrom": [[10.424, -0.027, -0.093], [-0.027, 10.313, 0.183], [-0.093, 0.183, 10.787]], "positions_angstrom": {"Al1": [9.85, 7.89, 7.23], "Al2": [8.38, 10.27, 3.46], "Al3": [8.18, 6.14, 5.24], "Al4": [0.93, 5.05, 7.98], "Al5": [5.69, 5.9, 3.45], "Al6": [1.79, 2.8, 6.66], "Al7": [2.08, 7.62, 9.2], "Al8": [0.08, 8.21, 1.06], "Al9": [9.79, 3.28, 1.02], "Al10": [8.71, 2.98, 4.95], "Al11": [10.12, 2.55, 9.22], "Al12": [8.47, 6.77, 2.45], "Al13": [10.08, 0.54, 0.66], "Al14": [3.24, 4.98, 10.33], "Al15": [7.33, 9.26, 1.21], "Al16": [2.07, 2.69, 1.3], "Al17": [3.7, 8.1, 3.71], "Al18": [0.57, 10.31, 8.27], "Al19": [4.55, 8.71, 7.82], "Al20": [1.11, 3.77, 4.0], "Al21": [7.0, 4.53, 1.14], "Al22": [7.27, 2.22, 7.83], "Al23": [0.56, 6.94, 4.16], "Al24": [3.09, 0.66, 7.78], "Al25": [1.94, 8.87, 6.0], "Al26": [5.42, 0.74, 9.89], "Al27": [2.8, 9.81, 0.2], "Al28": [8.32, 0.25, 6.35], "Al29": [4.83, 7.76, 10.85], "Al30": [5.78, 5.76, 9.36], "Al31": [1.36, 9.85, 2.83], "Al32": [8.49, 5.01, 8.98], "Al33": [4.83, 2.98, 2.82], "Al34": [5.96, 4.3, 5.68], "Al35": [7.58, 2.14, 2.01], "Al36": [8.29, 9.9, 9.42], "Al37": [4.92, 10.07, 2.38], "Al38": [6.44, 8.54, 5.09], "Al39": [7.16, 7.53, 7.83], "Al40": [3.32, 6.19, 6.44], "Al41": [2.79, 5.4, 2.52], "Al42": [4.75, 3.17, 8.2], "Al43": [2.83, 1.24, 3.98], "O44": [5.56, 4.17, 3.92], "O45": [1.97, 10.01, 4.57], "O46": [4.52, 1.31, 3.33], "O47": [7.72, 4.46, 5.35], "O48": [6.88, 5.97, 2.14], "O49": [10.33, 3.52, 5.09], "O50": [4.58, 10.24, 8.76], "O51": [5.96, 8.41, 6.79], "O52": [3.22, 9.2, 2.4], "O53": [8.24, 1.85, 3.64], "O54": [3.39, 2.39, 7.51], "O55": [9.81, 0.73, 9.14], "O56": [4.82, 5.53, 5.99], "O57": [9.09, 9.28, 0.43], "O58": [5.7, 8.5, 1.32], "O59": [8.51, 8.28, 8.72], "O60": [3.24, 8.37, 10.4], "O61": [0.69, 3.5, 2.28], "O62": [7.19, 5.14, 10.3], "O63": [3.4, 7.29, 7.88], "O64": [0.7, 7.7, 10.39], "O65": [2.95, 3.34, 10.73], "O66": [8.33, 1.98, 6.3], "O67": [3.35, 9.64, 6.79], "O68": [8.52, 3.22, 8.68], "O69": [0.81, 8.07, 2.81], "O70": [9.85, 5.92, 7.98], "O71": [3.28, 3.71, 2.51], "O72": [7.43, 0.41, 7.87], "O73": [9.67, 6.57, 1.18], "O74": [8.33, 7.39, 6.39], "O75": [7.07, 5.76, 8.03], "O76": [0.75, 3.31, 8.11], "O77": [4.43, 4.73, 8.86], "O78": [4.77, 5.8, 0.14], "O79": [2.07, 4.93, 6.65], "O80": [6.86, 10.19, 10.44], "O81": [9.73, 9.74, 6.96], "O82": [2.08, 0.24, 9.22], "O83": [9.32, 6.28, 3.92], "O84": [8.41, 3.87, 1.92], "O85": [2.13, 5.55, 0.95], "O86": [8.74, 1.76, 0.73], "O87": [8.11, 8.49, 2.66], "O88": [1.13, 9.77, 0.95], "O89": [5.97, 3.09, 6.9], "O90": [7.7, 9.79, 5.05], "O91": [1.84, 5.76, 9.33], "O92": [1.09, 8.53, 7.98], "O93": [2.3, 2.68, 4.87], "O94": [6.9, 0.36, 2.12], "O95": [0.58, 2.12, 0.19], "O96": [2.08, 1.26, 2.37], "O97": [9.89, 4.59, 10.34], "O98": [0.5, 7.74, 5.73], "O99": [5.18, 9.02, 3.98], "O100": [2.96, 7.53, 5.2], "O101": [1.43, 1.04, 6.93], "O102": [5.89, 2.27, 9.2], "O103": [5.72, 7.63, 9.23], "O104": [1.58, 5.5, 3.81], "O105": [10.02, 0.15, 2.51], "O106": [4.37, 0.39, 0.47], "O107": [6.69, 6.85, 4.54], "O108": [6.06, 3.04, 1.57], "O109": [4.11, 6.49, 2.99], "Si110": [0.58, 5.84, 0.12]}}, "gap_in_hse06_ev": 5.44, "gap_in_r2scan_ev": 4.34, "levels": [{"charges": "+1/0", "above_valence_edge_in_hse06_ev": 5.38, "below_conduction_edge_in_hse06_ev": 0.06, "above_valence_edge_in_r2scan_ev": 4.43}, {"charges": "0/−1", "above_valence_edge_in_hse06_ev": 3.65, "below_conduction_edge_in_hse06_ev": 1.79, "above_valence_edge_in_r2scan_ev": 2.89}, {"charges": "+1/−1", "above_valence_edge_in_hse06_ev": 4.52, "below_conduction_edge_in_hse06_ev": 0.92, "above_valence_edge_in_r2scan_ev": 3.66}], "vertical_levels": [{"from_charge": "0", "to_charge": "+1", "above_valence_edge_in_hse06_ev": 2.61, "below_conduction_edge_in_hse06_ev": 2.82}, {"from_charge": "−1", "to_charge": "0", "above_valence_edge_in_hse06_ev": 1.06, "below_conduction_edge_in_hse06_ev": 4.38}], "u_by_charge_in_hse06_ev": {"0": -1.73}, "states_in_hse06": [{"charge": "+1", "unpaired_electrons": 0, "lowest_of_the_charges_tried_at_fermi_levels": "below 4.52 eV", "formation_energy_in_r2scan_ev": -0.71, "correction_included_in_hse06_ev": 0.21, "bonds_of_the_added_Si": "O at 1.61, O at 1.63, O at 1.64, O at 1.69 Å", "unpaired_electrons_tried_in_either_method": [0], "starts": {"HSE06": 1, "r²SCAN": 9}, "largest_force_ev_per_angstrom": 0.036, "relaxed_positions_of_atoms_that_moved_over_0.15_angstrom": {"Al12": [8.36, 6.79, 2.6], "Al14": [3.33, 4.9, 10.14], "O56": [4.83, 5.56, 5.83], "O64": [0.61, 7.53, 10.53], "O73": [9.64, 6.58, 1.34], "O85": [1.82, 5.56, 1.12], "O92": [1.0, 8.48, 8.21], "O97": [9.92, 4.79, 10.5], "Si110": [0.4, 5.91, 0.44]}}, {"charge": "0", "unpaired_electrons": 1, "carriers": "on or beside the defect", "formation_energy_in_r2scan_ev": 3.72, "bonds_of_the_added_Si": "O at 1.67, O at 1.70, O at 1.78, O at 1.89 Å", "atoms_with_most_spin": [{"atom": "Si110", "spin": 0.5}, {"atom": "O73", "spin": 0.12, "from_the_added_atom_angstrom": 1.9, "bonds": "Al at 1.76, Al at 1.82, Si at 1.89 Å"}], "unpaired_electrons_tried_in_either_method": [1], "starts": {"HSE06": 2, "r²SCAN": 14}, "largest_force_ev_per_angstrom": 0.038, "relaxed_positions_of_atoms_that_moved_over_0.15_angstrom": {"Al5": [5.61, 5.83, 3.67], "Al7": [2.03, 7.49, 9.3], "Al8": [-0.06, 8.25, 1.13], "Al12": [8.26, 6.85, 2.63], "Al25": [2.02, 8.87, 5.85], "O48": [6.76, 5.92, 2.28], "O56": [4.85, 5.59, 5.72], "O64": [0.66, 7.41, 10.67], "O73": [9.32, 6.75, 1.22], "O85": [2.13, 5.41, 0.89], "O91": [2.0, 5.72, 9.22], "O92": [0.94, 8.47, 8.3], "O97": [9.92, 4.8, 10.47], "Si110": [0.41, 5.82, 0.7]}}, {"charge": "−1", "unpaired_electrons": 0, "carriers": "on or beside the defect", "lowest_of_the_charges_tried_at_fermi_levels": "above 4.52 eV", "formation_energy_in_r2scan_ev": 6.6, "correction_included_in_hse06_ev": 0.14, "bonds_of_the_added_Si": "O at 1.64, O at 1.71, O at 1.74, Al at 2.46 Å", "unpaired_electrons_tried_in_either_method": [0, 2], "starts": {"HSE06": 1, "r²SCAN": 22}, "largest_force_ev_per_angstrom": 0.045, "relaxed_positions_of_atoms_that_moved_over_0.15_angstrom": {"Al3": [8.75, 5.99, 5.67], "Al4": [0.93, 5.14, 7.75], "Al5": [5.65, 5.75, 3.75], "Al7": [1.81, 7.5, 9.48], "Al8": [-0.1, 8.16, 1.25], "Al9": [9.96, 3.4, 1.16], "Al12": [8.14, 6.79, 2.89], "Al14": [3.16, 4.97, 10.14], "Al16": [2.25, 2.87, 1.05], "Al17": [3.83, 7.96, 3.54], "Al25": [2.07, 9.05, 5.67], "Al30": [5.6, 5.86, 9.33], "Al32": [8.06, 4.89, 9.03], "Al33": [5.01, 2.85, 2.94], "Al34": [6.02, 4.34, 5.88], "Al38": [6.61, 8.44, 5.08], "Al41": [2.85, 5.18, 2.46], "Al42": [4.53, 3.12, 8.63], "Al43": [2.79, 1.45, 3.66], "O44": [5.7, 3.94, 4.13], "O45": [1.99, 10.24, 4.38], "O47": [7.77, 4.52, 5.55], "O48": [6.7, 5.83, 2.26], "O56": [4.91, 5.69, 5.63], "O60": [3.09, 8.37, 10.43], "O61": [0.8, 3.26, 2.44], "O62": [6.87, 5.0, 10.32], "O63": [3.39, 7.29, 7.71], "O64": [0.64, 7.23, 10.91], "O65": [3.3, 3.19, 10.32], "O70": [10.05, 6.06, 6.95], "O71": [3.45, 3.5, 2.56], "O73": [9.17, 6.67, 1.31], "O74": [8.24, 7.56, 6.34], "O76": [0.69, 3.4, 8.0], "O77": [4.36, 4.84, 8.68], "O78": [4.58, 5.9, 0.01], "O79": [2.19, 4.87, 6.52], "O83": [9.44, 6.32, 4.07], "O85": [2.27, 4.83, 0.87], "O86": [8.89, 1.83, 0.74], "O89": [5.89, 3.22, 7.16], "O91": [1.84, 5.76, 9.15], "O92": [0.81, 8.47, 8.41], "O95": [0.65, 2.43, 0.03], "O96": [2.22, 1.23, 1.97], "O97": [9.48, 5.7, 9.5], "O98": [0.58, 8.07, 5.67], "O99": [5.26, 8.9, 3.94], "O100": [2.91, 7.55, 5.0], "O107": [6.92, 6.84, 4.38], "O109": [4.13, 6.31, 2.96], "Si110": [-0.3, 5.71, 0.34]}}]}